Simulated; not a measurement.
{"formula": "RhSbTe", "space_group": "P2_13", "property": "spin–orbit splittings at the band edges", "method": {"name": "r²SCAN with spin–orbit coupling", "program": "dft", "known_error": "In our tests on 11 semiconductors with no atom heavier than tellurium, r²SCAN's split-off energies were typically 5% under the measured ones (in Carrier and Wei, arXiv:cond-mat/0403409), while its gaps are usually too narrow, and its spin splittings have had only one test against measurement (Sakano et al., arXiv:1205.3005)."}, "notes": ["The bands, and so the gap, were made self-consistent with spin–orbit coupling, with no atom moved.", "Coordinates of k are in the reciprocal axes of the conventional cell."], "caution": "The crystal's structure or ground state is in some doubt; see the notes after the results.", "values": {"r²SCAN_gap_without_the_coupling_eV": 0.53, "r²SCAN_gap_with_the_coupling_eV": 0.51, "valence_top_at": "near k = (0.35, 0, 0.33)", "conduction_bottom_at": "near k = (0.08, 0, 0)", "valence_spin_splitting_meV": 5, "conduction_spin_splitting_meV": 29}, "structure": {"cell": {"a": 6.448}, "sites": [["Rh", "4a", 0.0021, 0.0021, 0.0021], ["Sb", "4a", 0.6266, 0.6266, 0.6266], ["Te", "4a", 0.3738, 0.3738, 0.3738]], "relaxed_in": "r²SCAN", "starting_structure": "a calculated one from the Materials Project"}, "ground_state": {"method": "r²SCAN", "program": "dft", "energy_above_hull_meV_per_atom": 0, "magnetic_order": "none"}, "notes_on_the_results": {"notes": ["Without the coupling, neither edge is a threefold level that lies clear of the other bands, so no split-off energy is given.", "Spins at the valence edge: the band's two branches lie 5.2 meV apart. The edge is a valley away from the k-points at which time reversal makes them meet, so it has no linear coefficient.", "Spins at the conduction edge: the next level's spin isn't opposed to the edge's. The edge and the nearest level with an opposed spin lie 29 meV apart. The edge lies 0.081 Å⁻¹ from Γ, where time reversal makes them meet, and 15 meV lower than the band there. At Γ the level is fourfold, or nearly, so no one linear coefficient describes it. In the directions that were tried, a step of 0.004 Å⁻¹ parts the two levels nearest the gap as an α of up to 0.14 eV Å would, which doesn't count.", "The remaining notes are on the crystal's structure and ground state.", "Without spin–orbit coupling, a narrow gap in r²SCAN of a compound of Sb, Te, Hg or Tl can be too wide as well as too narrow."]}, "run_times": {"this_property": ["r²SCAN+SOC single point with band energies (12 atoms, 54 k-points, with a search for the band edges over many further k-points): 58 s on 16 vCPUs (AMD EPYC)."]}}